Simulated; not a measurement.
{"step": "AlH3(N(CH3)3)* → AlH2(N(CH3)3)* + H*", "covered_by": "acac*, 4 in the cell, or 2.2 a nm²", "abbreviations": {"acac": "acetylacetonate, C5H7O2"}, "face": "θ-CuAl₂(001)", "about": "Part of a network of reactions for the thermal atomic layer deposition of CuAl2 on itself. The slab was cut from the crystal at rev-vdW-DF2's lattice (a = 6.044, c = 4.870 Å), and is 7.1 Å thick, with its lowest 55% of atoms held and Al outermost. In rev-vdW-DF2 it had the lowest surface energy of 29 endings of 9 low-index faces that aren't polar, each in its smallest cell, at chemical potentials midway between those of the film's equilibria with its two neighbouring solids. In rev-vdW-DF2's tests of this slab with Cl, CO and an adatom, a finer k-mesh than the energies' moved an energy of adsorption by up to 0.07 eV (5.8%), a wider cell (where the site was the same) by 0.02 eV (1.8%), and more held layers by 0.10 eV (8.0%), where the percentages are of those energies' mean size. The film is taken to be this form of the crystal, though it may grow in another, or be amorphous.", "method": "Plane-wave PAW DFT in our DFT code. rev-vdW-DF2 made the structures and vibrations, from starts that learned potentials proposed, and r²SCAN+rVV10, optB88-vdW and RPBE are single points on those structures. optB88-vdW is close kin to rev-vdW-DF2, so their agreement shows little. RPBE has no dispersion, so it binds large fragments too weakly, to the slab and to each other. A star marks what is adsorbed. Energies are electronic, with no zero-point energy unless they say so. PET-MAD ran with D3 dispersion. The slab is Al80Cu30, with its lowest 60 atoms held, in a cell of 1.83 nm² by 25 Å, with a dipole correction. Its k-mesh is 2×2 shifted for structures and 3×3 for energies, which are extrapolated from a Gaussian smearing of 0.2 eV. Each energy had a search for lower electronic states. rev-vdW-DF2's also tested for a magnet, and the other methods have spin only where it found one. In a bond or a structure the slab's atoms are marked (s) and the layer's (l), and z is from the slab's highest atom under the layer alone. Atoms count as bonded within 1.22 times the sum of their covalent radii plus 0.1 Å, and hollows of different stacking aren't told apart. Wavenumbers are with the slab held still, so by the reduced mass the stretch of a bond to one of its atoms is too low, by up to about half where that atom is much the lighter. The layer is held still too, so the stretch of a heavy atom's bond to one of its light atoms can be several times too low. The layer's copies are spectators, and whatever the equation names is added to them. Every structure has that same count, which stay whole on the slab but are arranged anew, and its energy is taken against the layer alone, as its own search arranged it, which needn't be the lowest way. What is added can squeeze the spectators into the rest of a small cell, which can cost more than on a wide face at this coverage. Only a metal atom that is added, bare or in a complex, may bond to spectators, and not if one of its ligands is their like. Any other bond to one counts as another species, and so as another step. Whether such a layer would form, or last at a process's temperature, isn't tested here. Each reactant and product is at its lowest found, in a cell of its own with the whole layer. But AlH3(N(CH3)3)* was sought by landing the free molecule, so a lower form may lie behind a barrier. A path may pass through such a form, and the values still count from the given one.", "the_layer_alone_in_rev-vdW-DF2": {"copies_by_their_bonds": {"C to 1 Al; O to 1 Al; O to 2 Al": 4}}, "search": "The learned potential PET-MAD began 18 scans and 40 guesses with the bonds half made, tried tops in 64 further arrangements of the spectators, and refined the lowest. DFT tried 3 of its lowest paths, and a lower one may exist. Moves between sites, of the spectators too, are taken to be faster than the step.", "known_errors": ["Against 15 barriers of small molecules on Ru, Rh, Ir and NiAl, derived from measurements (three are those of functionals that match molecular beams, one of them RPBE), the mean absolute error was 0.41 eV (46% of the mean size) in rev-vdW-DF2, 0.50 (55%) in r²SCAN+rVV10, 0.35 (39%) in optB88-vdW and 0.16 (18%) in RPBE. On average rev-vdW-DF2 put the 7 from the gas 0.56 eV (77%) too low, the 5 splittings on the surface 0.29 eV (31%) too low and the 3 recombinations 0.28 eV (22%) too high. In rev-vdW-DF2, 29 differences between them of over 0.2 eV (0.87 on average) were 58% off, and 86% had the right sign. So rev-vdW-DF2 missed our pass mark (0.2 eV and 25%, with differences under 50% off and 85% right in sign). RPBE met it. Trends between faces are barely tested. No measured case had a halogen, a precursor or a large ligand, or was on Mo or a silicide.", "In all 26 whole reactions that were checked against tabulated enthalpies (of metal halides, carbonyls and RuO₄), all four methods put the way from the gaseous precursor to the film too far uphill, by a mean 1.6 to 1.9 eV a molecule (47% to 57% of the mean size). Their spread doesn't show this error, and how it's shared among the steps is unknown.", "That check is of clean faces. Among spectators only two values were checked, water's binding among O on Ru and CO's barrier to burning among O on Rh (with 0.44 of a layer, against the measured 0.5), and the mean absolute error was 0.18 eV (20% of the mean size) in rev-vdW-DF2, 0.33 (37%) in r²SCAN+rVV10, 0.18 (21%) in optB88-vdW and 0.27 (30%) in RPBE. These are too few for a pass.", "A lower arrangement may exist. A fragment that is no step's reactant has seldom had such a start.", "Of 161 random states and tops on covered faces, a search twice as long from another seed found one lower by over 0.1 eV for 29 (18%), by 1.12 eV at most, and only a higher one for 25. It found one for 1 of the 2 that had none.", "In 14 random cases with no spin in the narrower cells, VASP's r²SCAN+rVV10 gave the saddles' heights over their two ends within 0.008 eV of this program's on average (1.0% of their mean size), and 0.04 eV at worst."], "outcome": "The top is a saddle that was converged on DFT's forces, with a negative curvature along its mode. DFT relaxations from its two sides gave the structures before and after it. Those could stop at 0.05 eV/Å, so either may be a shelf and no true minimum.", "top_above_the_reactants_eV": {"covered": {"r²SCAN+rVV10": 1.19, "optB88-vdW": 1.41, "RPBE": 0.64}, "clean": {"rev-vdW-DF2": 0.65, "r²SCAN+rVV10": 0.64, "optB88-vdW": 0.69, "RPBE": 0.66}}, "top_above_the_free_molecule_eV": {"covered": {"r²SCAN+rVV10": -0.39, "optB88-vdW": -0.14, "RPBE": 1.12, "signs": "differ, but only by RPBE's"}, "clean": {"rev-vdW-DF2": -1.1, "r²SCAN+rVV10": -1.36, "optB88-vdW": -1.04, "RPBE": -0.39}}, "rise_of_the_top_from_the_clean_face_eV": {"r²SCAN+rVV10": 0.97, "optB88-vdW": 0.9, "RPBE": 1.51, "signs": "agree"}, "entrance": "PET-MAD pressed the molecule through the layer onto the slab and lifted it off in several ways, and DFT relaxed only the highest point of the lowest one or two, with the height of its centre held and springs that keep its bonds from stretching far, which can raise it. A point whose layer then moved by over 0.8 Å is passed over, so the easiest way in may be lower. It lay 4.1 Å from the slab, and at -0.35 eV against the free molecule in rev-vdW-DF2. So no clear barrier over the gas was seen, but the potential may hide one further in. The layer moved by up to 0.7 Å in that relaxation, so a point further in may lie higher.", "rates": {"about": "By transition-state theory, at kT/h over the highest in free energy of the top and the two sides, with no tunnelling, diffusion or count of equivalent paths. Where two fragments meet, a constant is per site, and is to be multiplied by both coverages. The adsorbate's atoms vibrate harmonically on a rigid slab, with imaginary modes and those under 50 cm⁻¹ raised to that, which understates the entropy of what is loosely bound. They leave out the layer's own vibrations and the entropy of its arrangements. The products apart have no energy here, so no rise to them is counted.", "°C": [200, 300, 400], "forward": {"rev-vdW-DF2_zero_point_change_to_the_top_eV": -0.06, "rev-vdW-DF2_prefactor_over_the_top_at_300_°C_per_s": "7.4e+12", "log10_rate_constant_per_s": {"rev-vdW-DF2": [0.1, 2.4, 4.0], "r²SCAN+rVV10": [0.8, 2.9, 4.5], "optB88-vdW": [-1.6, 1.0, 2.8], "RPBE": [6.7, 7.8, 8.6], "range": [8.3, 6.8, 5.8], "range_without_RPBE": [2.4, 1.9, 1.7]}}, "from_the_gas": {"about": "Of an ideal gas that is trapped at every collision, and then either leaves or takes this step, on 15 sites a nm². It assumes a free way to where the path begins, which may be a ready hole in the layer, so the real chance may be orders of magnitude lower.", "collisions_per_site_and_s_at_10_Pa": [8600.0, 7800.0, 7200.0], "log10_chance_per_collision_if_the_way_in_is_free": {"rev-vdW-DF2": [-4.3, -4.4, -4.4], "r²SCAN+rVV10": [-1.3, -1.9, -2.3], "optB88-vdW": [-4.0, -4.1, -4.2], "RPBE": [-17.4, -15.2, -13.6], "range": [16.1, 13.3, 11.3], "range_without_RPBE": [3.0, 2.5, 2.1]}}}, "in_rev-vdW-DF2": {"apart": {"AlH3(N(CH3)3)*": "Al to 4 Al and 1 Cu; H to 1 Al (×3)", "H*": "H to 2 Al"}, "along_the_path": {"before": {"eV_against_the_top_on_the_structures_mesh": -0.3, "parting_Al1–H16_Å": 1.8, "bonded": "Al to 4 Al and 1 Cu; H to 1 Al (×3)"}, "top": {"eV_against_the_top_on_the_structures_mesh": 0.0, "parting_Al1–H16_Å": 2.64, "bonded": "Al to 4 Al and 1 Cu; H to 1 Al (×3)"}, "after": {"eV_against_the_top_on_the_structures_mesh": -0.12, "parting_Al1–H16_Å": 3.18, "bonded": "Al to 4 Al and 1 Cu; H to 1 Al (×2); H to 2 Al"}}, "at_the_top": {"bonds_to_the_slab_Å": {"Al1–Cu(s)": [2.48], "Al1–Al(s)": [2.67, 2.71, 2.79, 3.03], "H15–Al(s)": [1.82], "H16–Al(s)": [1.63], "H17–Al(s)": [1.78]}, "own_bonds_Å": {"Al1–N6": 2.09, "C2–N6": 1.48, "N6–C7": 1.49, "N6–C11": 1.49, "Al1–H15": 1.71, "Al1–H17": 1.79}, "bader_charge_e": "not given, as its basins were doubtful", "work_function_eV": {"the_layer_alone": 3.61, "with_it": 2.93}, "wavenumbers_cm-1": "176i 62 85 101 122 164 191 240 255 263 293 314 339 411 421 445 486 548 665 793 977 980 1016 1034 1076 1080 1114 1208 1225 1227 1261 1381 1388 1404 1419 1425 1430 1435 1445 1451 1462 1687 2914 2925 2930 2999 3010 3013 3035 3049 3060", "to_the_nearest_spectators_Å": ["H10–H(l) 2.22", "H4–H(l) 2.25", "H13–H(l) 2.50"], "structure_Å": "Al1 0.00 0.00 1.17; C2 -0.16 0.52 4.03; H3 -1.17 0.87 3.78; H4 0.55 1.33 3.86; H5 -0.13 0.21 5.08; N6 0.19 -0.63 3.16; C7 -0.75 -1.75 3.43; H8 -0.65 -2.07 4.49; H9 -1.78 -1.42 3.24; H10 -0.52 -2.59 2.77; C11 1.59 -1.05 3.43; H12 1.85 -1.91 2.80; H13 2.26 -0.21 3.21; H14 1.69 -1.33 4.49; H15 0.03 1.69 1.36; H16 0.68 -2.54 0.99; H17 -1.76 0.08 1.49; Cu(s) -0.21 -0.17 -1.30; Al(s) 2.20 -0.06 -0.34; Al(s) -0.01 -2.53 -0.49; Al(s) -0.38 2.22 -0.34; Al(s) -2.47 -0.16 -0.13; H(l) 0.46 -4.58 2.83; H(l) 0.56 3.53 3.39; H(l) 4.23 -1.30 2.12"}}, "notes": ["Some of the clean face's values are from a cell of another width.", "In RPBE the reactant lies above the free molecule at this structure, so barriers and rates from that state mean little there."], "notes_on_the_results": {"doubts": ["AlH3(N(CH3)3)*, with the layer, moves an atom of the slab by about 1.1 Å, so it doesn't simply lie on the face as that was cut."]}, "run_times": ["a search for a fragment's layers with the learned potential PET-MAD (250 atoms): 6,349 s on 16 vCPUs (AMD EPYC).", "anneals by molecular dynamics, and relaxations with a learned potential, and not DFT (166 atoms): 135 s on one shared H100.", "relaxations with a learned potential, and not DFT (166 atoms): 4 s on one shared H100.", "rev-vdW-DF2 relaxation of a slab in our DFT code, 5 runs (166 atoms): 133 to 448 s each on 16 vCPUs (AMD EPYC).", "rev-vdW-DF2 single point on a slab in our DFT code, with a search for lower electronic states, 4 runs (166 to 183 atoms): 58 to 491 s each on 16 vCPUs (AMD EPYC, Intel Xeon).", "a search for a fragment's poses with the learned potential PET-MAD (127 atoms): 2,120 s on 16 vCPUs (Intel Xeon).", "a search for a step's saddles with the learned potential PET-MAD, 2 runs (127 to 183 atoms): 2,092 to 3,995 s each on 16 vCPUs (AMD EPYC).", "a search for a fragment's poses among spectators with the learned potential PET-MAD (183 atoms): 2,307 s on 16 vCPUs (AMD EPYC).", "rev-vdW-DF2 search for a saddle and its ends in our DFT code, with the learned potential PET-MAD choosing the steps (183 atoms): 2,941 s on 16 vCPUs (Intel Xeon).", "r²SCAN+rVV10 single point on a slab in our DFT code, with a search for lower electronic states, 2 runs (166 to 183 atoms): 309 to 347 s each on 16 vCPUs (AMD EPYC).", "optB88-vdW single point on a slab in our DFT code, with a search for lower electronic states, 2 runs (166 to 183 atoms): 130 to 423 s each on 16 vCPUs (AMD EPYC, Intel Xeon).", "RPBE single point on a slab in our DFT code, with a search for lower electronic states, 2 runs (166 to 183 atoms): 102 to 122 s each on 16 vCPUs (AMD EPYC, Intel Xeon).", "rev-vdW-DF2 force constants of an adsorbate by finite differences in our DFT code, 3 runs (183 atoms): 1,653 to 2,846 s each on 16 vCPUs (Intel Xeon)."]}